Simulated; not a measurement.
{"formula": "YNi4P2", "space_group": "R-3m", "property": "optical response and colour of a metal", "method": {"name": "r²SCAN", "program": "our DFT code", "known_error": "In our tests on 21 metals, its reflectance near 633 nm missed the measured one by 4 percentage points in the median, but by 19 to 28 in copper, TiN and AuAl₂, and in an earlier test by 38 in VN."}, "notes": ["The spectrum is that of independent particles, without local fields or spin–orbit coupling. The free electrons' damping isn't calculated, but taken as 0.1 eV. The transitions between bands are smeared by 0.1 eV, and their lifetimes, which would smooth peaks and dips, are left out.", "A reflectance is a flat surface's at normal incidence, and the colour is that of its mirror reflection in daylight. They and ε are means over polarisations. The film is free-standing and has that mean ε, and the sunlight is AM1.5G. The sphere is far smaller than the wavelength, and a value for a range is a mean over photon energy.", "The lowest plasmon is taken as the first energy at which ε₁ rises through zero with an ε₂ under 2, or under 5 if that zero is sharp. The strongest peak of energy loss can lie far higher. Over 8 eV ε₁ often grazes zero, so the plasmon can be many eV wide, and another zero could have counted. Its energy hasn't been tested against measurement."], "values": {"unscreened_plasma_energy_of_free_electrons_eV": 4.55, "least_unscreened_plasma_energy_over_polarisations_eV": 2.55, "polarisation_of_plasmon_and_onset": "across c", "lowest_plasmon_eV": 18.68, "interband_onset_eV": null, "reflectance_percent": {"450 nm": 39, "550 nm": 46, "633 nm": 51, "650 nm": 52}, "permittivity_at_633_nm": {"ε1": -2.2, "ε2": 12}, "interband_ε2": {"0.5 eV": 62, "0.75 eV": 41, "1 eV": 29, "1.25 eV": 16, "1.5 eV": 14, "2 eV": 12, "3 eV": 9.2, "5 eV": 7.8}, "plasmonic_quality_−ε1/ε2_at_633_nm": 0.18, "colour_CIELAB": {"L*": 74, "a*": 1, "b*": 8, "C*": 8}, "sunlight_absorbed_by_an_opaque_piece_percent": 42, "daylight_through_a_10_nm_film_percent": 37, "width_of_hyperbolic_range_eV": 0.0, "absorption_of_a_small_sphere_in_water_um2_per_um3": {"400 to 700 nm": 23, "700 to 1350 nm": 6.8}, "mean_interband_ε2_from_800_to_2500_nm": 30}, "structure": {"cell": {"a": 3.839, "c": 21.679}, "sites": [["Y", "3a", 0, 0, 0], ["Ni", "6c", 0, 0, 0.1421], ["Ni", "6c", 0, 0, 0.4314], ["P", "6c", 0, 0, 0.2456]], "relaxed_in": "r²SCAN", "starting_structure": "a calculated one from the Alexandria database"}, "ground_state": {"method": "r²SCAN", "program": "our DFT code", "energy_above_hull_meV_per_atom": 80, "magnetic_order": "none"}, "repeats": [{"of": "a metal's optical spectrum", "report": ["Where the record gives no value, any figure that this repeat has for it isn't a value either.", "Optical spectrum by independent particles, in VASP with r²SCAN, on the structure that r²SCAN relaxed in our DFT code, without local fields or spin–orbit coupling. It takes from our DFT code what the highest bands add to ε₁. The free electrons' damping isn't calculated, but taken as 0.1 eV. VASP smears the transitions by 0.25 eV, against 0.1 in our DFT code, so more of the lowest ones' absorption can show at 0.5 eV.", "The free electrons' plasma energy is 4.51 eV (5.2 across c and 2.6 along c). The plasmon is given for light polarised across c, where the crystal conducts best. That polarisation's ε₁ first rises through zero at 2.54 eV, but with an ε₂ of 9.2 that is too damped to count as a plasmon. The lowest zero that is sharp, or has little loss, is the plasmon at 18.64 eV.", "The transitions between bands give a mean ε₂ of 72 at 0.5 eV, 28 at 1 eV, 12 at 2 eV, 9.3 at 3 eV and 7.7 at 5 eV. For light polarised across c, their ε₂ is already over 1 at 0.3 eV, the lowest energy that is looked at, so no onset is given. A clear window, in which it stays under 1 just above the plasmon, is looked for only where the plasmon lies under 5 eV.", "At 633 nm (1.96 eV) the mean ε is −2.2 + 12i, so that −ε₁/ε₂ is 0.18, and a flat surface reflects 51%, as a mean over polarisations. By axis, ε is −3.8 + 10i across c and 0.96 + 16i along c. By axis it reflects 52% across c and 50% along c, a contrast of 2 points.", "It reflects 39% at 450 nm, 46% at 550 nm and 52% at 650 nm. In daylight that is a lightness L* of 74, with a* = 2 (red is positive and green negative) and b* = 7 (yellow is positive and blue negative), for a chroma of 7.", "An opaque piece absorbs 42% of sunlight (AM1.5G), and a free film 10 nm thick, with its ε averaged over directions, would pass 37% of daylight.", "A sphere of it in water, far smaller than the wavelength, has a cross-section for absorption, in μm² for each μm³, of 23 from 400 to 700 nm and 6.7 from 700 to 1350 nm, as means over photon energy. It has no strong, clear peak between 0.5 and 5 eV. The sphere's plasmon needs ε₁ near −3.5 and a small ε₂.", "From 800 to 2500 nm the transitions between bands give a mean ε₂ of 31. Within that range their ε₂ is 72 at 0.5 eV, 43 at 0.75 eV, 28 at 1 eV, 18 at 1.25 eV and 14 at 1.5 eV.", "From 1.38 eV to 2.23 eV, ε₁ is negative for one polarisation and positive for another, and that is the widest of several such stretches. But to count as hyperbolic it has to be larger in size than ε₂ in both, and no such range is 0.05 eV wide. Within that stretch it comes nearest at 1.72 eV, where ε is −7.2 + 11i across c and 1.7 + 18i along c.", "These values are from the mean of the spectra on several k-meshes, whose plasma energies are 4.4, 4.5 and 4.6 eV."]}], "notes_on_the_results": {"notes": ["The free electrons' plasma energy is 4.55 eV (5.3 across c and 2.6 along c). The plasmon is given for light polarised across c, where the crystal conducts best. That polarisation's ε₁ first rises through zero at 2.60 eV, but with an ε₂ of 8.8 that is too damped to count as a plasmon. The lowest zero that is sharp, or has little loss, is the plasmon at 18.68 eV.", "Up to 8 eV, the mean ε₂ of the transitions between bands has a local peak of 8.0 at 5.2 eV. For light polarised across c, the ε₂ of the transitions between bands is already over 1 at 0.3 eV, the lowest energy that is looked at, so no onset is given. A clear window, in which it stays under 1 just above the plasmon, is looked for only where the plasmon lies under 5 eV.", "At 633 nm, by axis, ε is −3.7 + 10i across c and 0.80 + 17i along c.", "The absorption of a small sphere of it in water has no strong, clear peak between 0.5 and 5 eV. The sphere's plasmon needs ε₁ near −3.5 and a small ε₂.", "From 1.33 eV to 2.19 eV, ε₁ is negative for one polarisation and positive for another, and that is the widest of several such stretches. But to count as hyperbolic it has to be larger in size than ε₂ in both, and no such range is 0.05 eV wide. Within that stretch it comes nearest at 1.72 eV, where ε is −7.1 + 11i across c and 2.4 + 17i along c.", "The remaining notes are on the crystal's structure and ground state.", "Another structure of this formula, one from the Materials Project in space group P4_2/mnm, lies 71 meV per atom below the crystal."]}, "run_times": {"this_property": ["Our DFT code, r²SCAN single point with independent-particle optics (7 atoms, 722 k-points, 361-point k-mesh for the optics, 103 bands, k·p interpolation between the k-points): 82 s on 4 vCPUs (Intel Xeon)."]}}